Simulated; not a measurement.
{"formula": "Y2ZnSnGe", "space_group": "Pmmn", "property": "optical response and colour of a metal", "method": {"name": "r²SCAN", "program": "dft", "known_error": "In our tests on 21 metals, its reflectance near 633 nm missed the measured one by 4 percentage points in the median, but by 19 to 28 in copper, TiN and AuAl₂, and in an earlier test by 38 in VN."}, "notes": ["The spectrum is that of independent particles, without local fields or spin–orbit coupling. The free electrons' damping isn't calculated, but taken as 0.1 eV. The transitions between bands are smeared by 0.1 eV, and their lifetimes, which would smooth peaks and dips, are left out.", "A reflectance is a flat surface's at normal incidence, and the colour is that of its mirror reflection in daylight. They and ε are means over polarisations. The film is free-standing and has that mean ε, and the sunlight is AM1.5G. The sphere is far smaller than the wavelength, and a value for a range is a mean over photon energy.", "The lowest plasmon is taken as the first energy at which ε₁ rises through zero with an ε₂ under 2, or under 5 if that zero is sharp. The strongest peak of energy loss can lie far higher. Over 8 eV ε₁ often grazes zero, so the plasmon can be many eV wide, and another zero could have counted. Its energy hasn't been tested against measurement."], "values": {"unscreened_plasma_energy_of_free_electrons_eV": 2.34, "least_unscreened_plasma_energy_over_polarisations_eV": 2.04, "polarisation_of_plasmon_and_onset": "along c", "lowest_plasmon_eV": 14.02, "interband_onset_eV": null, "reflectance_percent": {"450 nm": 44, "550 nm": 51, "633 nm": 52, "650 nm": 53}, "permittivity_at_633_nm": {"ε1": 1.8, "ε2": 19}, "interband_ε2": {"0.5 eV": 32, "0.75 eV": 20, "1 eV": 21, "1.25 eV": 23, "1.5 eV": 23, "2 eV": 19, "3 eV": 11, "5 eV": 10}, "colour_CIELAB": {"L*": 76, "a*": 0, "b*": 7, "C*": 7}, "sunlight_absorbed_by_an_opaque_piece_percent": 50, "daylight_through_a_10_nm_film_percent": 28, "width_of_hyperbolic_range_eV": 0.0, "absorption_of_a_small_sphere_in_water_um2_per_um3": {"400 to 700 nm": 17, "700 to 1350 nm": 4.8}, "mean_interband_ε2_from_800_to_2500_nm": 23}, "structure": {"origin_choice": 2, "cell": {"a": 4.385, "b": 7.359, "c": 7.559}, "sites": [["Y", "4e", 0.25, 0.5052, 0.2189], ["Zn", "2a", 0.25, 0.25, 0.5944], ["Sn", "2b", 0.25, 0.75, 0.5982], ["Ge", "2a", 0.25, 0.25, 0.9183]], "relaxed_in": "r²SCAN", "starting_structure": "a calculated one from the Alexandria database"}, "ground_state": {"method": "r²SCAN", "program": "dft", "energy_above_hull_meV_per_atom": 64, "magnetic_order": "none"}, "notes_on_the_results": {"notes": ["The free electrons' plasma energy is 2.34 eV (2.3 along a, 2.0 along b and 2.6 along c). The plasmon is given for light polarised along c, where the crystal conducts best. That polarisation's ε₁ first rises through zero at 0.80 eV, but with an ε₂ of 18 that is too damped to count as a plasmon. The lowest zero that is sharp, or has little loss, is the plasmon at 14.02 eV.", "For light polarised along c, the ε₂ of the transitions between bands is already over 1 at 0.3 eV, the lowest energy that is looked at, so no onset is given. A clear window, in which it stays under 1 just above the plasmon, is looked for only where the plasmon lies under 5 eV.", "At 633 nm, by axis, ε is 2.9 + 20i along a, −3.2 + 20i along b and 5.8 + 18i along c. Depending on the polarisation, it reflects 51% along a, 57% along b and 48% along c, a contrast of 9 points.", "The absorption of a small sphere of it in water has no strong, clear peak between 0.5 and 5 eV, but rises to 53 μm² per μm³ by 5 eV. The sphere's plasmon needs ε₁ near −3.5 and a small ε₂.", "From 1.73 eV to 3.10 eV, ε₁ is negative for one polarisation and positive for another, and that is the widest of several such stretches. But to count as hyperbolic it has to be larger in size than ε₂ in both, and no such range is 0.05 eV wide. Within that stretch it comes nearest at 2.76 eV, where ε is 2.3 + 10i along a, −2.8 + 12i along b and 3.8 + 12i along c."]}, "run_times": {"this_property": ["r²SCAN single point with independent-particle optics (10 atoms, 224 k-points, 112-point k-mesh for the optics, 152 bands, k·p interpolation between the k-points): 1.8 min on 4 vCPUs (AMD EPYC)."]}}